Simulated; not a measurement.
{"formula": "C8H12NO5PS2", "space_group": "P2_1/m", "property": "orbital make-up of the electronic states", "method": {"name": "r²SCAN+rVV10, with Löwdin's projections of the states", "program": "our DFT code", "known_error": "In our tests on 61 crystals, our DFT code and VASP agreed within 0.05 eV on a centre and 1 point on a share nine times in ten, but another choice of orbitals often changes a share by 10 to 60% of itself, and typically moves a centre by 0.1 eV, or by 0.3 for an early metal's d and 0.7 for a metal's p."}, "notes": ["Our DFT code projects the states on free atoms' orbitals, made orthogonal by Löwdin's method, and our own script averages over energy, so counts and shares are approximate.", "A shell's centre is the mean energy of the middle 80% of its filled states, over all its element's atoms, and its marks are the means around their 10% and 90% points. Its count includes its share of the bonds, so a formally empty shell has one too.", "Energies are from the valence-band top, and states are counted down to −12 eV. A shell may have gaps between its marks, so its centre is a mean and needn't be a level. Weight in a distant band can pull a mark far out, and the centre too.", "The shares of the highest filled and the lowest empty state are means over any states that are degenerate with them. Those within 0.3 eV can differ, since a flatter band nearby can outweigh that state.", "The rest of the states lies in shells that aren't named, such as most elements' outer s, or in no orbital, as between the atoms.", "The remaining notes are on the crystal's structure and ground state.", "In a crystal of molecules, the gap in r²SCAN+rVV10 was typically 35 to 45% narrower than by G₀W₀ in our tests."], "caution": "Some of these results are doubtful; see the notes after them.", "values": {"filled_shells": {"C 2p": {"electrons_per_atom": 2.9, "centre_eV": -4.49, "lower_mark_eV": -8.8, "upper_mark_eV": -0.7}, "H 1s": {"electrons_per_atom": 0.7, "centre_eV": -5.44, "lower_mark_eV": -10.2, "upper_mark_eV": -2.1}, "P 3p": {"electrons_per_atom": 1.3, "centre_eV": -5.55, "lower_mark_eV": -10.0, "upper_mark_eV": -0.8}, "O 2p": {"electrons_per_atom": 4.7, "centre_eV": -3.73, "lower_mark_eV": -7.8, "upper_mark_eV": -1.4}, "N 2p": {"electrons_per_atom": 4.3, "centre_eV": -4.62, "lower_mark_eV": -8.6, "upper_mark_eV": -1.1}, "S 3p": {"electrons_per_atom": 3.1, "centre_eV": -2.18, "lower_mark_eV": -7.6, "upper_mark_eV": -0.1}}, "shares_within_0.3_eV_of_the_valence_band_top_percent": {"S 3p": 62, "C 2p": 19, "O 2p": 10, "N 2p": 3, "P 3p": 3, "H 1s": 1, "the rest": 3}, "shares_within_0.3_eV_of_the_conduction_band_bottom_percent": {"C 2p": 81, "S 3p": 4, "O 2p": 3, "N 2p": 3, "P 3p": 1, "H 1s": 1, "the rest": 8}, "shares_of_the_highest_filled_state_percent": {"S 3p": 72, "O 2p": 12, "C 2p": 7, "P 3p": 3, "N 2p": 2, "H 1s": 1, "the rest": 3}, "shares_of_the_lowest_empty_state_percent": {"C 2p": 75, "S 3p": 6, "N 2p": 4, "O 2p": 4, "H 1s": 1, "P 3p": 1, "the rest": 9}}, "structure": {"cell": {"a": 6.434, "b": 8.425, "c": 11.624, "beta": 107.83}, "sites": [["C", "2e", 0.0933, 0.25, 0.2908], ["C", "2e", 0.2329, 0.25, 0.0905], ["C", "4f", 0.1241, 0.1059, 0.2405], ["C", "4f", 0.195, 0.106, 0.1392], ["C", "4f", 0.3321, 0.0494, 0.6517], ["H", "4f", 0.0941, -0.0041, 0.2808], ["H", "4f", 0.1718, 0.1047, 0.6323], ["H", "4f", 0.2221, -0.0049, 0.0987], ["H", "4f", 0.3297, 0.6487, 0.9235], ["H", "4f", 0.4501, 0.1128, 0.7241], ["H", "4f", 0.384, 0.0464, 0.571], ["P", "2e", 0.7807, 0.25, 0.39], ["O", "2e", 0.0343, 0.25, 0.3968], ["O", "4f", 0.2919, 0.102, 0.9071], ["O", "4f", 0.3259, 0.6095, 0.697], ["N", "2e", 0.6139, 0.25, 0.0292], ["S", "2e", 0.3489, 0.25, 0.9713], ["S", "2e", 0.7529, 0.25, 0.5496]], "relaxed_in": "r²SCAN+rVV10", "starting_structure": "a measured one from the Crystallography Open Database"}, "ground_state": {"method": "r²SCAN+rVV10", "program": "our DFT code", "energy_above_hull_meV_per_atom": 250, "magnetic_order": "none"}, "notes_on_the_results": {"notes": ["What a shell has below the lowest energy that is counted, as in the 2s bands of N, O and F, is left out, so its count can be short. That limit may run through a band here, so the marks and centres of H 1s and P 3p may depend on it.", "The remaining notes are on the crystal's structure and ground state.", "Its volume ends 8% smaller than in the measured structure from which it began. The calculation leaves out thermal and zero-point expansion."]}, "run_times": {"this_property": ["Our DFT code, r²SCAN+rVV10 single point with density of states (58 atoms, 36 k-points, 315-point k-mesh for the density of states): 67 s on 16 vCPUs (AMD EPYC)."]}}